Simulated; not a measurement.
{"formula": "Ba(N3)2", "space_group": "P2_1/m", "property": "phonon spectrum", "method": {"name": "harmonic phonons by finite displacements in r²SCAN", "program": "The DFT code for the forces and phonopy 4.13 for the interpolation, with our own scripts for the force constants and sums", "known_error": "In our tests of r²SCAN on insulators without moments, the highest optical frequency at Γ, without any longitudinal shift, was typically 1.3% from the measured one (91 crystals) and the entropy at 298 K 1.2% (62), with nine in ten within about 6 and 4%, but one soft polar mode was 30% too low."}, "notes": ["The force constants are from frozen waves at 10 distinct wavevectors, on a superlattice that is at least 13 Å across.", "The LO–TO splitting is from Born charges and ε∞ found by perturbation theory with r²SCAN.", "The optical frequencies at Γ are without the shift of the longitudinal modes.", "The sums over the modes are given whether or not the crystal survives to each temperature, and leave out anharmonicity and thermal expansion.", "An instability between the calculated wavevectors could be missed, as could a weak one to a uniform strain.", "The Debye temperature is that of a Debye spectrum with the same mean frequency, and can lie far from the usual one, which rests on the sound waves.", "The dispersion's lines are in the reciprocal axes of the conventional cell, and run from Γ up to the wave that doubles the primitive cell. A point with * is interpolated, which is least sure for the lowest branches, and can make a real mode imaginary. At ζ = 0 the longitudinal modes have their shift for that direction.", "Wavevectors q are in the reciprocal axes of the conventional cell.", "The remaining notes are on the crystal's structure and ground state.", "r²SCAN makes azides too stable beside N₂. So an azide can seem stable though the real one would release energy by giving off N₂.", "The gap in r²SCAN is typically 20 to 30% too narrow, by our tests."], "values": {"has_imaginary_modes": false, "highest_frequency_cm-1": 2240, "optical_frequencies_at_gamma_cm-1": [43, 53, 96, 104, 112, 117, 121, 126, 142, 143, 145, 150, 155, 166, 167, 169, 179, 184, 192, 197, 212, 214, 218, 645, 649, 650, 651, 653, 658, 662, 666, 1380, 1382, 1395, 1396, 2103, 2143, 2152, 2198], "highest_longitudinal_frequency_at_gamma_cm-1": 2240, "frequencies_at_zone_boundary_cm-1": {"q = (0, 0, 1/2)": [18, 18, 37, 49, 68, 78, 96, 109, 118, 123, 131, 144, 144, 153, 158, 158, 164, 170, 180, 183, 191, 197, 200, 214, 218, 220, 645, 649, 651, 652, 653, 658, 662, 666, 1380, 1382, 1395, 1396, 2103, 2142, 2156, 2240], "q = (1/2, 0, 1/2)": [54, 55, 65, 65, 86, 90, 111, 116, 119, 127, 130, 137, 148, 149, 150, 161, 166, 167, 180, 184, 191, 191, 213, 217, 227, 233, 647, 647, 649, 653, 656, 656, 662, 666, 1381, 1381, 1393, 1394, 2117, 2133, 2172, 2230], "q = (1/2, 0, 0)": [54, 57, 63, 66, 85, 89, 116, 116, 122, 128, 130, 143, 144, 144, 151, 154, 166, 167, 178, 185, 191, 192, 213, 216, 227, 234, 647, 647, 649, 652, 656, 656, 662, 666, 1381, 1381, 1393, 1394, 2126, 2136, 2164, 2230], "q = (0, 1/2, 1/2)": [63, 63, 68, 68, 91, 91, 107, 107, 123, 123, 137, 137, 139, 139, 154, 154, 170, 170, 175, 175, 193, 193, 213, 213, 219, 219, 649, 649, 650, 650, 654, 654, 667, 667, 1381, 1381, 1395, 1395, 2127, 2127, 2145, 2145], "q = (0, 1/2, 0)": [64, 64, 70, 70, 91, 91, 105, 105, 130, 130, 137, 137, 143, 143, 148, 148, 164, 164, 173, 173, 194, 194, 215, 215, 219, 219, 649, 649, 650, 650, 654, 654, 667, 667, 1381, 1381, 1395, 1395, 2126, 2126, 2146, 2146], "q = (1/2, 1/2, 1/2)": [65, 65, 78, 78, 88, 88, 102, 102, 116, 116, 130, 130, 142, 142, 161, 161, 163, 163, 190, 190, 191, 191, 198, 198, 261, 261, 647, 647, 650, 650, 656, 656, 666, 666, 1381, 1381, 1393, 1393, 2117, 2117, 2154, 2154], "q = (1/2, 1/2, 0)": [66, 66, 77, 77, 88, 88, 105, 105, 116, 116, 130, 130, 138, 138, 155, 155, 170, 170, 184, 184, 196, 196, 198, 198, 260, 260, 647, 647, 650, 650, 656, 656, 666, 666, 1381, 1381, 1393, 1393, 2118, 2118, 2154, 2154]}, "dispersion_cm-1": {"(ζ, 0, 0)": {"ζ = 0": [0, 0, 0, 43, 53, 96, 105, 112, 117, 126, 127, 142, 145, 150, 155, 166, 167, 169, 174, 179, 192, 194, 197, 214, 218, 235, 645, 649, 650, 653, 653, 658, 662, 666, 1380, 1382, 1395, 1396, 2103, 2143, 2190, 2226], "ζ = 1/4*": [27, 36, 60, 66, 76, 93, 111, 116, 116, 122, 129, 140, 145, 149, 153, 155, 164, 167, 174, 181, 191, 194, 211, 214, 224, 228, 646, 648, 649, 653, 654, 657, 662, 666, 1381, 1381, 1395, 1395, 2109, 2145, 2175, 2230], "ζ = 1/2": [54, 57, 63, 66, 85, 89, 116, 116, 122, 128, 130, 143, 144, 144, 151, 154, 166, 167, 178, 185, 191, 192, 213, 216, 227, 234, 647, 647, 649, 652, 656, 656, 662, 666, 1381, 1381, 1393, 1394, 2126, 2136, 2164, 2230]}, "(0, ζ, 0)": {"ζ = 0": [0, 0, 0, 43, 53, 96, 104, 112, 121, 126, 130, 142, 143, 145, 152, 155, 166, 167, 179, 184, 192, 197, 212, 214, 218, 224, 646, 649, 649, 651, 653, 658, 665, 666, 1380, 1382, 1395, 1396, 2103, 2143, 2152, 2198], "ζ = 1/4*": [36, 38, 50, 71, 79, 92, 101, 104, 115, 131, 133, 141, 147, 152, 153, 158, 162, 164, 171, 175, 190, 202, 213, 218, 220, 221, 648, 649, 650, 652, 652, 657, 666, 667, 1380, 1382, 1394, 1397, 2106, 2142, 2148, 2171], "ζ = 1/2": [64, 64, 70, 70, 91, 91, 105, 105, 130, 130, 137, 137, 143, 143, 148, 148, 164, 164, 173, 173, 194, 194, 215, 215, 219, 219, 649, 649, 650, 650, 654, 654, 667, 667, 1381, 1381, 1395, 1395, 2126, 2126, 2146, 2146]}, "(0, 0, ζ)": {"ζ = 0": [0, 0, 0, 43, 53, 96, 105, 112, 117, 126, 135, 142, 145, 150, 155, 161, 166, 169, 179, 182, 192, 193, 197, 214, 218, 224, 645, 649, 651, 652, 653, 658, 662, 666, 1380, 1382, 1395, 1396, 2103, 2143, 2156, 2240], "ζ = 1/4*": [12, 12, 36, 41, 51, 95, 101, 107, 118, 124, 133, 143, 144, 154, 154, 159, 167, 168, 179, 186, 188, 197, 198, 214, 218, 222, 645, 649, 651, 652, 653, 658, 662, 665, 1380, 1382, 1395, 1396, 2103, 2142, 2156, 2240], "ζ = 1/2": [18, 18, 37, 49, 68, 78, 96, 109, 118, 123, 131, 144, 144, 153, 158, 158, 164, 170, 180, 183, 191, 197, 200, 214, 218, 220, 645, 649, 651, 652, 653, 658, 662, 666, 1380, 1382, 1395, 1396, 2103, 2142, 2156, 2240]}}, "density_of_states": {"bin_width_cm-1": 200, "percent_of_modes": [53, 9, 0, 19, 0, 0, 10, 0, 0, 0, 9, 1]}, "mean_frequency_cm-1": 549, "mean_frequency_by_element_cm-1": {"Ba": 91, "N": 626}, "debye_temperature_of_the_mean_frequency_K": 1054, "widest_gap_cm-1": 713, "branch_groups": [{"branches": 26, "range_cm-1": [0, 261], "kinetic_energy_percent": {"N": 77, "Ba": 23}}, {"branches": 8, "range_cm-1": [645, 667], "kinetic_energy_percent": {"N": 100}}, {"branches": 2, "range_cm-1": [1380, 1382], "kinetic_energy_percent": {"N": 100}}, {"branches": 2, "range_cm-1": [1392, 1397], "kinetic_energy_percent": {"N": 100}}, {"branches": 4, "range_cm-1": [2103, 2240], "kinetic_energy_percent": {"N": 100}}], "zero_point_energy_meV_per_atom": 102.2, "vibrational_free_energy_meV_per_atom": {"50 K": 102, "100 K": 99, "200 K": 85, "298 K": 64, "600 K": -33, "1000 K": -211}, "vibrational_entropy_J_per_K_mol_atoms": {"50 K": 2.7, "100 K": 8.4, "200 K": 17.5, "298 K": 23.9, "600 K": 37.1, "1000 K": 48.1}, "isochoric_heat_capacity_J_per_K_mol_atoms": {"50 K": 5.4, "100 K": 10.9, "200 K": 15.0, "298 K": 17.1, "600 K": 20.5, "1000 K": 22.6}, "isochoric_specific_heat_at_298_K_J_per_g_K": 0.541, "mean_on_site_force_constant_N_per_m": {"Ba": 83, "N": 691}, "rms_displacement_along_one_axis_at_298_K_Å": {"Ba": 0.114, "N": 0.145}, "rms_displacement_along_one_axis_at_0_K_Å": {"Ba": 0.041, "N": 0.074}, "rms_displacement_by_axis_at_298_K_Å": {"Ba": {"a": 0.114, "b": 0.108, "c": 0.118}, "N": {"a": 0.145, "b": 0.151, "c": 0.137}}}, "structure": {"cell": {"a": 5.451, "b": 4.389, "c": 9.632, "beta": 99.26}, "sites": [["Ba", "2e", 0.1723, 0.25, 0.2174], ["N", "2e", 0.1384, 0.25, 0.9033], ["N", "2e", 0.3506, 0.25, 0.8923], ["N", "2e", 0.5613, 0.25, 0.8838], ["N", "2e", 0.709, 0.25, 0.3342], ["N", "2e", 0.7423, 0.25, 0.4576], ["N", "2e", 0.7752, 0.25, 0.5813]], "relaxed_in": "r²SCAN", "starting_structure": "a measured one from the Crystallography Open Database"}, "ground_state": {"method": "r²SCAN", "program": "dft", "energy_above_hull_meV_per_atom": 65, "magnetic_order": "none"}, "notes_on_the_results": {"notes": ["The zone's boundary is listed only where a wave doubles the cell. The softest mode there has 69% of its kinetic energy on Ba and 31% on N, and moves the atoms mostly along b."]}, "run_times": {"this_property": ["r²SCAN single point, 31 runs (14 atoms, 64 k-points): 11 to 26 s each on 4 vCPUs (AMD EPYC), summing to 9.1 min.", "r²SCAN single point, 131 runs: from 8 s (28 atoms, 32 k-points) to 31 s (56 atoms, 16 k-points) on 16 vCPUs (AMD EPYC), summing to 30 min.", "r²SCAN DFPT permittivity and Born charges with their ground state (14 atoms, 48 k-points, further k-points of its own for the field's response): 13 s on 16 vCPUs (AMD EPYC).", "phonopy, phonon spectrum and thermal properties from given force constants (14 atoms): 9 s on 4 vCPUs (Intel Xeon).", "phonopy, phonon density of states from given force constants (14 atoms): 3 s on 4 vCPUs (Intel Xeon).", "phonopy, phonon dispersion from given force constants (14 atoms): 2 s on 4 vCPUs (Intel Xeon).", "Together these used 8.6 vCPU-hours."]}}